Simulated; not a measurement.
{"material": "amorphous Si₆₉B₃₁ oxynitride with 15% N", "nominal_atomic_percent": {"B": 11.41, "N": 9.48, "O": 53.71, "Si": 25.4}, "how_its_cells_were_made": "The learned potential PET-MAD-S 1.6 cooled 6 melts of about 100 atoms (starting temperature 4000 to 4400 K) at 110 to 120 K/ps, with its pressure corrected to DFT's, to 45% of their starting temperature, and then to 300 K in a few ps. VASP, in r²SCAN+rVV10 without spin, then relaxed each glass's atoms and volume at 0 K. Springs kept the hot anions from pairing. So fast a quench leaves more disorder than a real glass has, and the composition may really crystallise or unmix.", "caution": "Some of these results are doubtful; see the notes after them.", "cells": 6, "density": {"method": "The volume that VASP's r²SCAN+rVV10 gave after the learned potential's quench.", "known_error": "It was 4% from the measured density (root mean square) in 45 oxide glasses and dense films.", "caution": "Some of these results are doubtful; see the notes after them.", "g_per_cm3": 2.1, "notes_on_the_results": {"caution": ["In cell 4, 14% of the volume lies over 2.2 Å from any atom, where another cell of this glass has 4%. Such holes can put the density, the conductivity and the dielectric constants far under a dense film's."]}}, "thermal_conductivity": {"method": "Calculated by the harmonic theory of Allen and Feldman, in r²SCAN+rVV10 without spin, by our plane-wave PAW DFT code. That relaxed each cell's atoms again at its volume, to 0.003 eV/Å, and found its force constants by perturbation theory, at 500 eV and Γ. They were interpolated to 4×4×4 wavevectors, with the long-ranged forces of the Born charges. A mode's diffusivity sums its couplings to the others by the heat flux, and we gave that sum's delta function a Gaussian's standard deviation of 1.6 to 1.8 meV, which is four spacings of the lower half of the modes. The modes have Bose–Einstein statistics, and the structure is frozen at every temperature. Anharmonicity, the long free paths of sound waves, any electrons' heat and a film's interfaces are left out.", "known_error": "It usually reads low, and it failed its check on films. For about 55 bulk oxide glasses at room temperature, it gave a median 0.8 of the measured value, and 0.65 to 1.1 for eight in ten. About a quarter of those were measured as diffusivities, which we multiplied by our own heat capacities. For 19 oxide and nitride films the median was 0.8 too, but that range was 0.5 to 1.6, and it predicted the changes between one laboratory's films no better than assuming none. In–Zn and In–Ga–Zn oxides read 0.45 to 0.75, and no oxide of Hf or Zr could be checked. Other temperatures are nearly unchecked, and the cold values can be much lower still, as Si₃N₄'s was at 100 K.", "numerical_tests": "In tests on three to fourteen oxide cells each, other k-points, a higher cutoff or HSE06 moved the value at 300 K by under 2%. Twice the atoms moved Al₂O₃'s by 2%, and SiO₂'s by −1 ± 8%. VASP's force constants, with our own sum, agreed within 3% in two cells.", "at_300_k_w_per_m_k": 0.778, "its_standard_error_over_the_cells": 0.03, "by_cell_at_300_k_w_per_m_k": {"1": 0.709, "2": 0.887, "3": 0.793, "4": 0.703, "5": 0.859, "6": 0.715}, "thermal_diffusivity_at_300_k_mm2_per_s": 0.486, "by_temperature_w_per_m_k": {"100 K": 0.369, "150 K": 0.522, "200 K": 0.632, "250 K": 0.714, "300 K": 0.778, "400 K": 0.867, "500 K": 0.926, "600 K": 0.965}}, "minimum_thermal_conductivity": {"method": "Cahill and Pohl's formula, for comparison, with the speeds of sound from Voigt's averages of VASP's r²SCAN+rVV10 elastic constants. For those a learned potential proposed how the ions follow a strain.", "known_error": "For about 75 oxides and nitrides, the value at 300 K was a median 1.0 times the measured one, and 0.7 to 1.6 for eight in ten. Such cells' Young's moduli average about a fifth under the measured ones, so the speeds are probably a tenth low.", "longitudinal_and_transverse_speeds_km_per_s": [5.44, 3.26], "at_300_k_w_per_m_k": 0.99, "at_high_temperature_w_per_m_k": 1.1}, "thermodynamics": {"method": "Our harmonic sums over the same r²SCAN+rVV10 modes of our DFT code, at constant volume.", "known_error": "They weren't checked against measurements. They leave out anharmonicity, expansion, the glass transition and the configurational entropy.", "heat_capacity_j_per_g_k": {"100 K": 0.266, "150 K": 0.416, "200 K": 0.548, "250 K": 0.663, "300 K": 0.762, "400 K": 0.918, "500 K": 1.03, "600 K": 1.11}, "vibrational_entropy_at_300_k_j_per_k_and_mole_of_atoms": 13.2, "zero_point_energy_mev_per_atom": 113.0}, "vibrations": {"method": "Our sums over the same harmonic r²SCAN+rVV10 modes and Allen–Feldman diffusivities of our DFT code, with the cells pooled. A participation ratio is 1 where all atoms share a mode's energy equally.", "known_error": "They weren't checked against measurements. In four cells of various glasses, VASP's wavenumbers agreed within about 5 cm⁻¹ (root mean square). So small a cell describes the lowest band poorly, and overstates a localised mode's participation ratio.", "columns": ["per cent of the modes", "their mean diffusivity in mm²/s", "per cent of the conductivity at 300 K", "their mean participation ratio at Γ", "per cent of the infrared intensity at Γ, by the Born charges of every cell"], "by_wavenumber_per_cm": {"0 to 100": [6.0, 0.785, 17.1, 0.4, 0.0], "100 to 200": [10.4, 0.695, 25.4, 0.44, 0.1], "200 to 300": [10.5, 0.585, 20.2, 0.44, 0.5], "300 to 400": [11.4, 0.468, 15.6, 0.46, 2.6], "400 to 500": [10.2, 0.342, 9.0, 0.42, 5.7], "500 to 600": [6.1, 0.272, 3.5, 0.36, 3.0], "600 to 700": [6.9, 0.279, 3.3, 0.27, 2.7], "700 to 800": [6.4, 0.291, 2.6, 0.3, 3.7], "800 to 900": [6.6, 0.168, 1.2, 0.24, 8.0], "900 to 1000": [5.0, 0.108, 0.4, 0.15, 10.0], "1000 to 1100": [6.7, 0.173, 0.7, 0.17, 23.4], "1100 to 1200": [5.4, 0.23, 0.6, 0.18, 13.6], "1200 to 1300": [3.4, 0.196, 0.2, 0.1, 9.3], "1300 to 1400": [2.5, 0.186, 0.1, 0.08, 8.0], "1400 to 1500": [1.9, 0.221, 0.1, 0.06, 5.5], "1500 to 1600": [0.3, 0.113, 0.0, 0.05, 1.4], "1600 to 1700": [0.1, 0.028, 0.0, 0.03, 0.2], "1900 to 2000": [0.1, 0.038, 0.0, 0.02, 0.3], "2000 to 2100": [0.3, 0.031, 0.0, 0.02, 1.9]}}, "dielectric_response": {"method": "Perturbation theory in r²SCAN+rVV10 by our DFT code, on a shifted 2×2×2 mesh, with the ions' part from the harmonic modes at Γ. One soft mode can dominate that part in a cell, so these are medians over every cell.", "known_error": "These weren't themselves checked against measurements. In 356 oxide cells both constants were a median 2% above those of a method in VASP, whose static constant erred by about 25% against measured oxides. That one was 1.6 to 1.8 times too high for five of nine films with much La or Zr, and only 0.4 to 0.6 of the four highest measured constants, those of Nb₂O₅, SrTa₂O₆, LaLuO₃ and a bismuth borate.", "electronic_dielectric_constant": 2.26, "static_dielectric_constant": 3.87, "mean_born_charges_e": {"B": 2.08, "N": -1.86, "O": -1.61, "Si": 3.17}}, "notes_on_the_results": {"caution": ["In these cells, as last relaxed in r²SCAN+rVV10 by our DFT code, boron has only two neighbours within 2 Å at 7 of 69 sites. The learned potential's fast quench often leaves such atoms, which a real glass needn't have. In r²SCAN+rVV10, cells with them typically have a harmonic mode at 1,800 to 2,100 cm⁻¹, which cells without them lack."]}, "run_times": ["r²SCAN+rVV10 relaxation, perturbation theory with a field and Allen–Feldman sums in our DFT code, 6 runs (98 to 103 atoms): 400 to 1,162 s each on 16 vCPUs (AMD EPYC)."]}